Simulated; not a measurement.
{"formula": "C24H30N6O6S2", "space_group": "P-1", "property": "relaxed structure and formation energy", "method": {"name": "r²SCAN+rVV10", "program": "dft", "known_error": "On molecular and organic crystals with hydrogen in our tests, none with a Hubbard U, it put 14 formation energies 0.1 eV per atom below their measured enthalpies, and made volumes 5% too small, on average. Its competing phases and elements may have used any of our builds. Put on one zero, their energies agreed within 0.13 meV per atom in nine of ten, but about one magnetic run in fifty ended in another state."}, "notes": ["The hull is built from a list of measured and predicted phases of these elements, in the same method. Most of those were relaxed by a learned potential and then loosely by DFT, which in a few left the potential's cell as it was.", "The formation energy leaves out zero-point energy, which matters with so much hydrogen, and in our tests those of compounds rich in N–H bonds lay 0.06 to 0.19 eV per atom below their measured enthalpies.", "The cohesive energy is relative to free atoms, and not to free molecules.", "An organic compound can lie far above the hull and still keep, since its bonds change only over high barriers.", "The groups are judged by their atoms' distances, and leave out bonds to metals.", "A label such as C1 counts that element's sites, in the structure's order.", "The formation energy is relative to graphite, H₂ molecules, O₂ molecules, N₂ molecules and orthorhombic S₈.", "Our list of phases has no other structure of this formula, so none was compared.", "In a crystal of molecules, the gap in r²SCAN+rVV10 was typically 35 to 45% narrower than by G₀W₀ in our tests."], "values": {"formation_energy_eV_per_atom": -0.294, "energy_above_hull_meV_per_atom": 135, "cohesive_energy_eV_per_atom": 4.81, "band_gap_eV": 2.26, "gap_is_direct": true, "least_direct_gap_eV": 2.26, "density_g_per_cm3": 1.48, "volume_Å3_per_atom": 9.26, "magnetic_order": "none", "covalent_groups_of_non_metals_per_formula_unit": {"CH6N3": 2, "C8H10": 1, "C14H8O6S2": 1}, "dimensions_of_bonding": 0, "is_polar": false, "nearest_neighbours_Å": {"H–N": 1.01, "C–H": 1.08, "C–N": 1.33, "C–C": 1.37, "O–S": 1.46}, "neighbours": {"C1": "3 N (2 at 1.33 and 1 at 1.34 Å)", "C2, C10 and C11": "3 C at 1.39 to 1.50 Å", "C3, C5, C6, C7, C8 and C9": "1 H at 1.08 to 1.09 Å and 2 C at 1.37 to 1.42 Å (C–C–C 119 to 121°)", "C4": "3 H (2 at 1.09 and 1 at 1.10 Å) and 1 C at 1.50 Å", "C12": "2 C at 1.37 and 1.42 Å (122° apart) and 1 S at 1.77 Å", "H1, H2, H10, H12 and H13": "1 N at 1.01 to 1.02 Å, facing 1 O at 1.82 to 1.98 Å (N–H···O 165 to 176°)", "H3, H4, H5, H6, H7, H8, H9, H14 and H15": "1 C at 1.08 to 1.10 Å", "H11": "1 N at 1.01 Å, facing 1 O at 2.10 Å (N–H···O 142°)", "O1, O2 and O3": "1 S at 1.46 to 1.47 Å", "N1, N2 and N3": "2 H at 1.01 to 1.02 Å (116 to 119° apart) and 1 C at 1.33 to 1.34 Å", "S": "3 O (1 at 1.46 and 2 at 1.47 Å) and 1 C at 1.77 Å"}, "lowest_mixture_of_other_formulas": [{"formula": "C", "share_of_atoms": 0.338}, {"formula": "(NH4)2S", "space_group": "Fm-3m", "share_of_atoms": 0.324, "formation_energy_eV_per_atom": -0.377, "structure_is_from": "OQMD"}, {"formula": "(NH4)2CO3·H2O", "space_group": "Pnma", "share_of_atoms": 0.25, "formation_energy_eV_per_atom": -0.855, "structure_is_from": "OQMD"}, {"formula": "H2O", "space_group": "R-3", "share_of_atoms": 0.088, "formation_energy_eV_per_atom": -1.067, "structure_is_from": "the Materials Project"}], "energy_above_that_mixture_meV_per_atom": 135}, "structure": {"cell": {"a": 6.09, "b": 7.067, "c": 14.943, "alpha": 83.96, "beta": 81.52, "gamma": 83.61}, "sites": [["C", "2i", 0.0132, 0.2335, 0.086], ["C", "2i", 0.0542, 0.9527, 0.5892], ["C", "2i", 0.1609, 0.9726, 0.4256], ["C", "2i", 0.1121, 0.8998, 0.6835], ["C", "2i", 0.2137, 0.9263, 0.5132], ["C", "2i", 0.2522, 0.4822, 0.3555], ["C", "2i", 0.2968, 0.4167, 0.5169], ["C", "2i", 0.326, 0.5588, 0.2701], ["C", "2i", 0.3416, 0.3524, 0.6784], ["C", "2i", 0.3748, 0.4883, 0.4288], ["C", "2i", 0.4171, 0.4268, 0.5885], ["C", "2i", 0.4681, 0.3586, 0.7463], ["H", "2i", 0.0198, 0.9461, 0.0879], ["H", "2i", 0.0538, 0.5131, 0.0901], ["H", "2i", 0.0081, 0.9877, 0.7325], ["H", "2i", 0.0972, 0.4159, 0.3693], ["H", "2i", 0.0864, 0.7505, 0.7067], ["H", "2i", 0.1416, 0.3498, 0.5295], ["H", "2i", 0.1839, 0.2902, 0.6923], ["H", "2i", 0.2314, 0.5551, 0.2146], ["H", "2i", 0.2887, 0.9501, 0.3677], ["H", "2i", 0.2734, 0.0285, 0.0941], ["H", "2i", 0.2922, 0.3708, 0.05], ["H", "2i", 0.2873, 0.6042, 0.9108], ["H", "2i", 0.3003, 0.8514, 0.8905], ["H", "2i", 0.287, 0.9155, 0.6869], ["H", "2i", 0.3822, 0.869, 0.5229], ["O", "2i", 0.1353, 0.2736, 0.8685], ["O", "2i", 0.4699, 0.0511, 0.8576], ["O", "2i", 0.4736, 0.3568, 0.9193], ["N", "2i", 0.1147, 0.0579, 0.0792], ["N", "2i", 0.1348, 0.3808, 0.0831], ["N", "2i", 0.2079, 0.7377, 0.904], ["S", "2i", 0.3799, 0.2527, 0.8565]], "relaxed_in": "r²SCAN+rVV10", "before_relaxation": {"source": "a measured one from the Crystallography Open Database", "space_group": "P-1", "cell": {"a": 6.202, "b": 7.19, "c": 15.184, "alpha": 80.86, "beta": 82.23, "gamma": 85.21}, "sites": [["C", "2i", 0.0091, 0.2263, 0.0887], ["C", "2i", 0.069, 0.9445, 0.5856], ["C", "2i", 0.1393, 0.9768, 0.4243], ["C", "2i", 0.1453, 0.8827, 0.677], ["C", "2i", 0.2077, 0.9225, 0.508], ["C", "2i", 0.2497, 0.4823, 0.3582], ["C", "2i", 0.2984, 0.4168, 0.5194], ["C", "2i", 0.3232, 0.5553, 0.2722], ["C", "2i", 0.3448, 0.3561, 0.6809], ["C", "2i", 0.3733, 0.4883, 0.4302], ["C", "2i", 0.42, 0.427, 0.5894], ["C", "2i", 0.4703, 0.3641, 0.7473], ["H", "2i", 0.0291, 0.9579, 0.0891], ["H", "2i", 0.059, 0.4883, 0.0879], ["H", "2i", 0.0647, 0.9587, 0.7203], ["H", "2i", 0.1134, 0.4262, 0.3705], ["H", "2i", 0.1192, 0.7492, 0.697], ["H", "2i", 0.1624, 0.3602, 0.5325], ["H", "2i", 0.2068, 0.3032, 0.6955], ["H", "2i", 0.2371, 0.5526, 0.2252], ["H", "2i", 0.2378, 0.9597, 0.3722], ["H", "2i", 0.2499, 0.0402, 0.0838], ["H", "2i", 0.2684, 0.3613, 0.0831], ["H", "2i", 0.2711, 0.6375, 0.9054], ["H", "2i", 0.2834, 0.8487, 0.9044], ["H", "2i", 0.3016, 0.9002, 0.6729], ["H", "2i", 0.3519, 0.8693, 0.5124], ["O", "2i", 0.1403, 0.2855, 0.8686], ["O", "2i", 0.4632, 0.073, 0.8725], ["O", "2i", 0.4674, 0.3833, 0.9163], ["N", "2i", 0.107, 0.0557, 0.087], ["N", "2i", 0.1254, 0.3756, 0.0863], ["N", "2i", 0.2058, 0.7507, 0.9065], ["S", "2i", 0.3783, 0.2697, 0.8601]]}}, "measured": ["Measured at 173 K: a = 6.202 Å, b = 7.190 Å, c = 15.184 Å, α = 80.86°, β = 82.23° and γ = 85.21° (Journal of the American Chemical Society, 2001; COD 4115510). The relaxed volume is 4.8% smaller. In the measured cell, the relaxed fractional coordinates put every atom but H within 0.30 Å of its measured place, and every H within 0.50 Å. A measured place of H is often rough, above all where it was found with X-rays, which hardly see H and put it too near the atom that it is bonded to."], "notes_on_the_results": {"notes": ["DFT reaches this structure both by itself and after a learned potential has taken the relaxation's first steps. No distortion of lower symmetry was looked for, except any that an order of spins or orbitals brings, so the crystal may be unstable against one.", "The strongest bonds, judged by their lengths, form separate C₁₄H₈O₆S₂, C₈H₁₀ and CH₆N₃ groups, and the shortest contact between those is H–O at 1.82 Å. Between atoms other than H it is O–N at 2.83 Å.", "No moments survive from a start with parallel spins.", "The band gap is direct, at Γ. The valence bands are as high at the zone-boundary point k = (0, 0, 0.5), to within 0.01 eV. Here k is in the reciprocal axes of the conventional cell."]}, "run_times": {"relaxation_and_ground_state": ["The learned potential PET-MAD, first guess at the structure, which DFT may not use (68 atoms): 53 s on 4 vCPUs (AMD EPYC).", "r²SCAN+rVV10 single point, 2 runs (68 atoms, 16 k-points, spin-polarised): 15 to 16 s each on 16 vCPUs (AMD EPYC).", "r²SCAN+rVV10 relaxation, 3 runs (68 atoms): from 28 s (72 k-points, 2 steps) to 56 s (16 k-points, 16 steps) on 16 vCPUs (AMD EPYC), summing to 1.9 min.", "r²SCAN+rVV10 single point with band energies, 2 runs (68 atoms, 16 k-points): 14 s (bands at 14 k-points) and 24 s (bands at 70 k-points) on 16 vCPUs (AMD EPYC).", "Together these used 52 vCPU-minutes."]}}